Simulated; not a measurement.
{"what": "The passage of one Ta atom through monolayer 1H-NbS₂ with no defect.", "series": ["Metals through monolayer 1H-NbS₂ with no defect (the metal changes)", "Ta through openings in monolayer 1H-NbS₂ (the opening changes)", "Ta through sheets with no defect (the sheet changes)"], "method": "Plane-wave PAW DFT in our DFT code, with a smooth cutoff about 330 eV, Gaussian smearing of 0.1 eV, a dipole correction and a search for lower electronic states at each minimum and top. Structures, and every value that names no other method, are from rev-vdW-DF2 on a shifted 2×2 k-mesh, at its own lattice constant. The values of r²SCAN+rVV10, RPBE are single points at those structures, and not their own minima or saddles. RPBE has no dispersion. In our tests r²SCAN+rVV10 made cells of this sheet magnetic with no guest, which is probably false and makes that method's values noisy. Each value under energies includes the change that rev-vdW-DF2 gave on a shifted 4×4 k-mesh. The periodic cell is neutral, with one guest, and the sheet free-standing, with no substrate, metal film or field. Energies are static, with no zero-point or thermal terms, and with collinear spin and no spin–orbit coupling.", "search": "The learned potential PET-MAD-S 1.6 proposed the structures: it dropped the atom on up to ten spots of each face (or of one, where they're alike) and put it at 16 random places in the sheet, all within 2.5 Å of the cell's middle, and relaxed 12 ways through, of which 3 had their minima relaxed in DFT. The minima and tops given here were then relaxed in rev-vdW-DF2, with every atom free and the cell fixed, the tops by a climbing elastic band. The atom was also dropped on any of the usual sites that those lacked in rev-vdW-DF2 itself. The path is the lowest over all those hops, which may be joined through copies by symmetry. Hops that looked far lower than the highest weren't climbed. No path was tried on which the atom stays behind in place of one of the sheet's, so a lower route may exist.", "lab_check": "The barriers are unchecked, as we found no measured one for a metal's passage through a known opening. Against related measurements, mostly on supported sheets or bulk crystals, r²SCAN+rVV10 missed two of our marks. Taking a top under the free atom's energy plus 0.3 eV as passable, it gave 4 of 5 reported outcomes (3 of them inferred with DFT's help), but not the only one that was blocked, Au at bilayer silica. For K on graphene it gave a binding 46% (0.46 eV) stronger, and a height just over 7% lower, than those on graphite, against marks of 25% and 7%. It met our marks on 6 bond lengths in graphene's holes (1.2% off on average; 4 are EXAFS fits of N-doped carbon powders) and on adatoms' sites and magnetism (5 of 6 right, but not Co's site).", "known_errors": "The search can miss a lower path or minimum. A second one, with other random starts and twice the effort, moved 5 of 58 random cases' barriers by over 0.1 eV: one down by 0.4 eV (53%), and four up by 8 to 14%. Another learned potential led DFT to a barrier over 0.1 eV lower in 2 of 27 (by 4 to 5%), and to such a deeper minimum in 1 of 28 (by 7% of its binding). Cells about twice as large moved 10 barriers by 0.05 eV on average (1.5% of their mean, but 45% of the smallest), and their binding energies by up to 7%, though the cases that depend most on the k-mesh weren't among them. In 4 cases VASP, on the same structures, differed by up to 0.02 eV in the barrier (at most 8%) and up to 0.13 eV in the binding energy (29% of that one).", "definitions": "A minimum counts if the guest has pulled none of the sheet's atoms from its place, or else only where no other was found. A landing is the lowest such one that an atom dropped from that side relaxed into, which can lie within the sheet, or at which the proposed paths stopped at over 2.1 Å from the middle on that side, if the way from there has the same top. A barrier is the path's top over that landing, so it leaves out the energy to get away again afterwards. The binding energy is the free atom's and the empty sheet's, less that of the deepest minimum that counts, which needn't lie on the path. A height is over the sheet's middle plane, as that lies about the atom. The solid metal is bcc Ta.", "empty_sheet": {"cell": "Nb16S32", "unstrained_lattice_constant_A": 3.332, "faces_are_alike": true, "widest_straight_channel_radius_to_the_nuclei_A": 1.91, "cell_moment_muB": {"rev-vdW-DF2": 0.0, "r²SCAN+rVV10": 0.0, "RPBE": 0.03}, "work_function_of_the_upper_face_eV": 6.26}, "free_atom_moment_muB": {"rev-vdW-DF2": 3.0, "r²SCAN+rVV10": 3.0, "RPBE": 3.0}, "energies": {"barrier_from_above_eV": {"rev-vdW-DF2": 2.15, "r²SCAN+rVV10": 2.29, "RPBE": 2.0}, "binding_energy_eV": {"rev-vdW-DF2": 7.92, "r²SCAN+rVV10": 7.43, "RPBE": 6.98}, "top_over_the_free_atom_eV": {"rev-vdW-DF2": -5.77, "r²SCAN+rVV10": -5.14, "RPBE": -4.98}, "deepest_minimum_over_the_solid_metal_eV": {"rev-vdW-DF2": 0.33}, "top_over_the_solid_metal_eV": {"rev-vdW-DF2": 2.48}}, "agreement": {"barrier_from_above": "The 3 functionals span 0.29 eV (13% of rev-vdW-DF2's value), and agree on the sign.", "binding_energy": "The 3 functionals span 0.94 eV (12% of rev-vdW-DF2's value), and agree on the sign.", "top_over_the_free_atom": "The 3 functionals span 0.79 eV (14% of rev-vdW-DF2's value), and agree on the sign."}, "rates": {"about": "log₁₀ of the passages a second of an atom at the upper landing, by Arrhenius's law with an assumed, and not calculated, attempt frequency of 10¹³ per second. It leaves out getting away on the far side, and the atom's leaving by easier ways.", "at_100_C": {"rev-vdW-DF2": -16.0, "r²SCAN+rVV10": -17.9, "RPBE": -14.0, "spread_in_decades": 3.9}, "at_400_C": {"rev-vdW-DF2": -3.1, "r²SCAN+rVV10": -4.1, "RPBE": -2.0, "spread_in_decades": 2.2}}, "landing_from_above": {"height_A": 2.22, "nearest_neighbours_A": {"S": [2.27, 2.27, 2.27], "Nb": [2.96, 2.96, 2.97]}, "guest_hirshfeld_moment_muB": 0.0, "guest_bader_charge_e": 1.28, "largest_move_of_a_sheet_atom_A": 0.29, "cell_moment_muB": {"rev-vdW-DF2": 0.0, "r²SCAN+rVV10": 1.7, "RPBE": 1.52}, "work_function_of_the_upper_face_eV": 5.41}, "top_of_the_path": {"height_A": -1.03, "nearest_neighbours_A": {"S": [2.25, 2.38, 2.42, 2.47], "Nb": [2.84, 3.04, 3.28, 3.31]}, "guest_hirshfeld_moment_muB": 0.0, "guest_bader_charge_e": 1.63, "sheet_bonds_opened": ["Nb–S from 2.48 to 4.21 Å", "Nb–S from 2.48 to 4.35 Å", "Nb–S from 2.47 to 3.44 Å", "Nb–S from 2.47 to 4.35 Å"], "sheet_bonds_made": ["Nb–S from 4.17 to 2.46 Å"], "largest_move_of_a_sheet_atom_A": 1.48, "cell_moment_muB": {"rev-vdW-DF2": 0.0, "r²SCAN+rVV10": 0.68, "RPBE": 0.0}, "work_function_of_the_upper_face_eV": 5.79, "energy_of_bending_the_sheet_alone_eV": 6.33}, "path": {"about": "From above to below, in rev-vdW-DF2, without the finer mesh. Energies count from the landing from above, and the images' include the smearing's entropy.", "steps": [{"minimum_eV": 0.0, "height_A": 2.22, "nearest_neighbours_A": {"S": [2.27, 2.27, 2.27], "Nb": [2.96, 2.96, 2.97]}}, {"hop": "not climbed, as it looked far lower than the highest"}, {"minimum_eV": 0.26, "height_A": 0.56, "nearest_neighbours_A": {"S": [2.36, 2.38, 2.38, 2.49, 2.5], "Nb": [2.89, 3.03, 3.09, 3.39, 3.44]}}, {"hop": "climbed", "top_eV": 2.18, "images_height_A": [0.56, 0.58, 0.25, -0.23, -0.67, -1.03, -1.29, -1.36, -1.34], "images_eV": [0.27, 0.37, 1.51, 1.99, 1.96, 2.19, 1.67, 1.28, 0.47], "images_cell_moment_muB": [0, 0, 0, 0, 0, 0, 0, 0, 0]}, {"minimum_eV": 0.47, "height_A": -1.34, "nearest_neighbours_A": {"S": [2.26, 2.41, 2.42, 2.5], "Nb": [2.83, 2.83, 3.22, 3.33]}}, {"hop": "not climbed, as it looked far lower than the highest"}, {"minimum_eV": 0.0, "height_A": -2.22, "nearest_neighbours_A": {"S": [2.27, 2.27, 2.27], "Nb": [2.96, 2.96, 2.97]}}], "higher_paths_tops_eV": [2.31, 2.36]}, "structures": {"about": "Cartesian positions in Å, from rev-vdW-DF2, of the guest and of 24 of the sheet's atoms about its way.", "cell": [[13.329, 0.0, 0.0], [-6.664, 11.543, 0.0], [0.0, 0.0, 17.0]], "empty": ["Nb 0.02 1.92 0.00", "S 1.66 0.96 1.58", "S 1.66 0.96 -1.58", "S -0.01 3.85 1.56", "S -0.01 3.85 -1.56", "Nb 3.37 -3.85 0.00", "Nb 1.66 -0.95 0.00", "S 3.32 -1.92 1.56", "S 3.32 -1.92 -1.56", "Nb 3.31 1.93 0.00", "Nb -3.31 -3.85 0.00", "S -1.67 -4.81 1.58", "S -1.67 -4.81 -1.58", "S -3.34 -1.92 1.56", "S -3.34 -1.92 -1.56", "Nb -3.35 1.93 0.00", "S -1.67 0.96 1.55", "S -1.67 0.96 -1.55", "Nb -0.02 -3.84 0.00", "S 1.66 -4.81 1.55", "S 1.66 -4.81 -1.55", "Nb -1.66 -0.98 0.00", "S 0.00 -1.92 1.57", "S 0.00 -1.92 -1.57"], "landing_from_above": ["Ta -0.01 0.00 2.31", "Nb 0.00 1.96 0.09", "S 1.89 1.09 1.69", "S 1.63 0.94 -1.47", "S 0.00 3.89 1.62", "S 0.00 3.82 -1.54", "Nb 3.32 -3.83 0.00", "Nb 1.70 -0.98 0.09", "S 3.37 -1.94 1.62", "S 3.31 -1.91 -1.54", "Nb 3.40 1.96 -0.05", "Nb -3.31 -3.83 0.00", "S -1.67 -4.87 1.52", "S -1.68 -4.79 -1.61", "S -3.36 -1.94 1.62", "S -3.30 -1.91 -1.54", "Nb -3.40 1.96 -0.05", "S -1.89 1.10 1.69", "S -1.64 0.95 -1.47", "Nb 0.00 -3.93 -0.05", "S 1.67 -4.87 1.52", "S 1.69 -4.79 -1.61", "Nb -1.70 -0.98 0.09", "S 0.01 -2.18 1.69", "S 0.00 -1.89 -1.47"], "top_of_the_path": ["Ta -0.26 -0.83 -1.38", "Nb -0.05 2.10 0.08", "S 1.66 1.23 1.86", "S 1.58 0.74 -1.35", "S 0.02 3.93 1.60", "S 0.02 3.84 -1.58", "Nb 3.40 -3.89 0.11", "Nb 1.98 -0.76 0.68", "S 3.39 -2.11 1.97", "S 3.32 -1.85 -1.20", "Nb 3.32 1.96 0.10", "Nb -3.30 -3.90 -0.31", "S -1.58 -4.70 1.21", "S -1.70 -5.05 -1.90", "S -3.43 -2.03 1.34", "S -2.82 -2.27 -2.23", "Nb -3.29 2.17 0.13", "S -1.67 0.63 1.22", "S -1.67 1.14 -1.80", "Nb 0.05 -4.03 -0.59", "S 1.51 -4.71 1.38", "S 1.95 -4.90 -1.71", "Nb -2.98 -0.71 -0.59", "S -0.05 -1.97 0.71", "S 0.32 -2.49 -2.78"]}, "run_times": ["relaxation with rev-vdW-DF2 in our DFT code (3 atoms): 11 s on 8 vCPUs (AMD EPYC).", "starting structures, relaxed by the learned potential PET-MAD-S 1.6 (48 atoms): 43 s on 4 vCPUs (AMD EPYC).", "rev-vdW-DF2 relaxations in our DFT code, with searches for lower electronic states, 18 runs (48 to 49 atoms): 61 to 266 s each on 16 vCPUs (AMD EPYC).", "a search for resting places and paths, by the learned potential PET-MAD-S 1.6 (49 atoms): 829 s on 8 vCPUs (AMD EPYC).", "rev-vdW-DF2 climbing elastic band in our DFT code, with a search for lower electronic states at its top, 5 runs (49 atoms): 178 to 344 s each on 16 vCPUs (AMD EPYC).", "single points in our DFT code, with searches for lower electronic states, by rev-vdW-DF2, r²SCAN+rVV10, RPBE, 4 runs (1 to 49 atoms): 77 to 1,655 s each on 16 vCPUs (AMD EPYC, Intel Xeon).", "single points in our DFT code, with searches for lower electronic states, by rev-vdW-DF2 (48 atoms): 123 s on 16 vCPUs (Intel Xeon).", "rev-vdW-DF2 relaxation of the solid metal in our DFT code (1 atoms): 13 s on 8 vCPUs (AMD EPYC)."]}